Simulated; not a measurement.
{"formula": "Ba3Mg4Si4", "space_group": "Immm", "property": "plasma frequency and Fermi velocity", "method": {"name": "r²SCAN", "program": "The DFT code and BoltzTraP2 26.3.1", "known_error": "In our tests on 28 metals, its plasma frequencies missed the measured ones by 13% in the median and were mostly too high, most of all in the magnets Fe and FeSn, at 1.7 and 2.6 times the measured."}, "notes": ["BoltzTraP2 interpolated the bands from 408 irreducible k-points. The sums over the Fermi surface are at 300 K, without spin–orbit coupling. The plasma frequency is Drude's, unscreened. All electrons are taken to have one mean free path λ, which isn't calculated. Correlations that make electrons heavier are left out."], "caution": "Some of these results are doubtful; see the notes after them.", "structure": {"cell": {"a": 4.896, "b": 7.414, "c": 15.754}, "sites": [["Ba", "2a", 0, 0, 0], ["Ba", "4j", 0.5, 0, 0.3786], ["Mg", "8l", 0, 0.2966, 0.3296], ["Si", "4h", 0, 0.1666, 0.5], ["Si", "4i", 0, 0, 0.2172]], "relaxed_in": "r²SCAN", "starting_structure": "a calculated one from the Alexandria database"}, "values": {"plasma_frequency_eV": 0.98, "rms_fermi_velocity_1e5_m_per_s": 3.9, "resistivity_times_mean_free_path_1e-16_ohm_m2": 212, "lowest_plasma_frequency_eV": 0.56, "highest_plasma_frequency_eV": 1.41, "resistivity_times_mean_free_path_along_best_axis_1e-16_ohm_m2": 112, "resistivity_times_mean_free_path_along_worst_axis_1e-16_ohm_m2": 624}, "ground_state": {"method": "r²SCAN", "program": "dft", "energy_above_hull_meV_per_atom": 61, "magnetic_order": "none"}, "notes_on_the_results": {"notes": ["The plasma frequency is 1.41 eV along a, 0.77 along b and 0.56 along c, with a root mean square of 0.98. On their own k-mesh, these sums have 0.063 states per eV and atom at the Fermi level.", "The resistivity times λ is 112 × 10⁻¹⁶ Ω m² along a, 275 along b and 624 along c, with a harmonic mean of 212.", "In this method it has few carriers, whose number rests on a slight overlap of the bands, so these figures are only rough."]}, "run_times": {"this_property": ["r²SCAN single point with band energies, 5 runs (11 atoms, 160 k-points): from 8 s (bands at 65 k-points) to 15 s (bands at 320 k-points) on 16 vCPUs (AMD EPYC), summing to 63 s.", "BoltzTraP2, band interpolation and Boltzmann transport, 3 runs (11 atoms, 4 bands): from 3 s (65 irreducible k-points) to 4 s (408 irreducible k-points) on 4 vCPUs (AMD EPYC), summing to 10 s.", "Together these used 17 vCPU-minutes."]}}